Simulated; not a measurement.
{"formula": "TlFeC3O4N", "space_group": "P2_13", "property": "Bader charges", "method": {"name": "r²SCAN, with Bader's analysis of the density", "program": "our DFT code", "known_error": "In our tests on over 100 crystals, our DFT code's and VASP's mean charges of an element differed by 0.01 e in the median, and by about 0.3 e at most, in perchlorates, where our DFT code's match a calculation with all the electrons."}, "notes": ["Sites are numbered by element in the order of the structure's list, and are given only where an element's atoms differ by 0.05 e or more.", "A Bader charge is not an oxidation state: in a salt it's usually smaller, and in an alloy it also counts how the atoms share the space.", "Our own script averages the atoms' charges, and gives any maximum of the density on a bond between two like atoms of a non-metal or metalloid to those atoms.", "The values leave out spin–orbit coupling.", "The remaining notes are on the crystal's structure and ground state.", "The gap in r²SCAN is typically 20 to 30% too narrow, by our tests.", "With spin–orbit coupling a gap in r²SCAN is usually too narrow, so it needn't be nearer the real one than the gap without."], "caution": "The crystal's structure or ground state is in some doubt; see the notes after the results.", "structure": {"cell": {"a": 8.855}, "sites": [["Tl", "4a", 0.0615, 0.0615, 0.0615], ["Fe", "4a", 0.557, 0.557, 0.557], ["C", "12b", 0.0613, 0.9115, 0.6396], ["O", "4a", 0.7412, 0.7412, 0.7412], ["O", "12b", 0.0688, 0.8895, 0.7681], ["N", "4a", 0.6642, 0.6642, 0.6642]], "relaxed_in": "r²SCAN", "starting_structure": "a measured one from the Crystallography Open Database"}, "values": {"mean_charges_e": {"Tl": 0.77, "Fe": 0.82, "C": 0.89, "O": -1.04, "N": -0.12}, "charges_of_unlike_sites_e": {"O1": -0.48, "O2": -1.23}, "mean_basin_volumes_Å3": {"Tl": 32.1, "Fe": 11.1, "C": 11.5, "O": 19.2, "N": 12.4}}, "ground_state": {"method": "r²SCAN", "program": "our DFT code", "energy_above_hull_meV_per_atom": 450, "magnetic_order": "none"}, "notes_on_the_results": {"notes": ["The basins leave out 4% of the cell, where the density is under 0.001 electrons per bohr³.", "The remaining notes are on the crystal's structure and ground state.", "The ground state's band edges weren't searched for again with spin–orbit coupling, so its gap with that may be too wide."]}, "run_times": {"this_property": ["Our DFT code, r²SCAN single point with Bader charges (40 atoms, 54 k-points): 34 s on 16 vCPUs (Intel Xeon)."]}}